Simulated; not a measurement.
{"formula": "YH2", "space_group": "Fm-3m", "property": "relaxed structure and ground state", "method": {"name": "r²SCAN", "program": "VASP 6.6.1", "in_general": "The crystal is relaxed with density functional theory in VASP, a plane-wave PAW code, using r²SCAN, a meta-GGA functional, with spin. DFT starts from a learned potential's guess (PET-MAD or PET-OMat) where that lies near the starting structure, and from the starting structure too where the guess goes far. A few collinear magnetic orders are tried wherever a moment survives, and the relaxation keeps the starting symmetry unless such an order lowers it. All this is at 0 K, for perfectly ordered crystals, without zero-point energy, spin–orbit coupling, a Hubbard U or long-range dispersion forces. VASP gives the energies, forces and stresses, and our own optimiser moves the atoms and the cell, with the stress corrected for the finite cutoff."}, "structure": {"cell": {"a": 5.2}, "sites": [["Y", "4a", 0, 0, 0], ["H", "8c", 0.25, 0.25, 0.25]], "relaxed_in": "r²SCAN", "starting_structure": "a measured one from the Crystallography Open Database", "before_relaxation": {"space_group": "Fm-3m", "cell": {"a": 5.199}, "sites": [["Y", "4a", 0, 0, 0], ["H", "8c", 0.25, 0.25, 0.25]]}}, "values": {"volume_Å3_per_atom": 11.72, "density_g_per_cm3": 4.29, "formation_energy_eV_per_atom": -0.801, "cohesive_energy_eV_per_atom": 3.73, "band_gap_eV": 0.0, "magnetic_order": "none"}, "measured": ["Measured at an unlisted temperature: a = 5.199 Å (Wyckoff, Crystal Structures, volume 1, 1963; COD 9009050). The relaxed volume is 0.1% larger."], "notes_on_the_results": {"notes": ["Relaxed YH₂: space group Fm-3m, 3 atoms in the primitive cell, 11.72 Å³ per atom, 4.29 g/cm³", "Neighbours: Y has 8 H at 2.25 Å and 12 Y at 3.68 Å [YH₈ cube]. H has 4 Y at 2.25 Å.", "Formation energy: −0.801 eV per atom, from hcp Y (space group P6_3/mmc, ferromagnetic in r²SCAN, unlike the real metal; the moments lower it by about 40 meV per atom) and H₂ molecules.", "Cohesive energy: 3.73 eV per atom, from free atoms. The elements' own are Y 4.13, H 2.33.", "Magnetism: no moments. Weak ones appear on a coarse mesh of k-points, but not on the finest.", "Band gap (r²SCAN): none, so it is a metal. The density of states at the Fermi level, averaged over about 0.1 eV, is 0.22 per eV per atom."]}, "run_times": {"this_calculation": ["The learned potential PET-MAD, first guess at the structure, which DFT may not use (3 atoms): 15 s on 4 vCPUs (Intel Xeon).", "VASP, r²SCAN single point, 3 runs (3 atoms, light settings): from 17 s (9×9×9 k-mesh) to 32 s (5×5×5 k-mesh, spin-polarised) on 4 vCPUs (Intel Xeon), summing to 72 s.", "The learned potential PET-OMat, finite-difference Hessian to precondition DFT's relaxation, 3 runs (3 atoms): 9 to 11 s each on 4 vCPUs (Intel Xeon), summing to 29 s.", "VASP, r²SCAN relaxation, 3 runs (3 atoms, spin-polarised): from 75 s (8×8×8 k-mesh, 2 steps) to 5.1 min (15×15×15 k-mesh, 3 steps) on 4 vCPUs, summing to 7.7 min.", "VASP, r²SCAN single point with band energies (3 atoms, 11×11×11 k-mesh, bands at 108 k-points): 60 s on 4 vCPUs (AMD EPYC).", "Together these used 42 vCPU-minutes."]}}